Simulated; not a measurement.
{"formula": "Ge3SbSe6", "space_group": "P2_1/m", "property": "surface energy and work function", "of": {"face": "(1 0 -1)", "termination": "Se, with Ge at 0.54 Å beneath it as cut"}, "method": {"name": "r²SCAN+rVV10 on a slab", "program": "dft", "known_error": "In our r²SCAN tests, work functions were 0.2 eV too low on average and up to 0.7 (37 faces of 16 crystals), and five elements' mean surface energies within 21% of measurement; compounds' are untested."}, "notes": ["The surface stress is rough: in our test on one face of a metal, it went from 0.8 to 1.9 N/m with the mesh and the thickness.", "Layers, chains or molecules can stay where the learned potential left them, with forces under the limit, so the outer atoms' moves are unsure.", "The cut breaks 3.8 Ge–Se (2.54 Å) bonds per nm², besides 3.8 Sb–Se (3.21 Å) contacts, for the two new faces together.", "The slab is bare and stoichiometric. A learned potential (PET-OMat) chose its cut and starting positions, from which r²SCAN+rVV10 relaxed it, with its middle held. A reconstruction may have been missed, and no other thickness was tried.", "The values leave out spin–orbit coupling."], "structure": {"cell": {"a": 11.3, "b": 3.665, "c": 12.692, "beta": 106.16}, "sites": [["Ge", "2e", 0.068, 0.25, 0.3678], ["Ge", "2e", 0.4198, 0.25, 0.8839], ["Ge", "2e", 0.6432, 0.25, 0.5455], ["Sb", "2e", 0.8445, 0.25, 0.0407], ["Se", "2e", 0.2713, 0.25, 0.3121], ["Se", "2e", 0.3969, 0.25, 0.0735], ["Se", "2e", 0.4426, 0.25, 0.5996], ["Se", "2e", 0.7418, 0.25, 0.2067], ["Se", "2e", 0.8466, 0.25, 0.4928], ["Se", "2e", 0.9948, 0.25, 0.8601]], "relaxed_in": "r²SCAN+rVV10", "starting_structure": "a calculated one from the Alexandria database", "slab": {"atoms": 40, "thickness_A": 19.1, "surface_cell": {"a": 3.66, "b": 14.46, "gamma": 90.0}}}, "values": {"surface_energy_J_per_m2": 0.27, "work_function_eV": 5.03, "tensile_surface_stress_averaged_over_directions_N_per_m": 0.7, "outer_atoms_move_out_from_slab_middle_A": {"Se": 0.01}}, "ground_state": {"method": "r²SCAN+rVV10", "program": "dft", "energy_above_hull_meV_per_atom": 107, "magnetic_order": "none"}, "notes_on_the_results": {"notes": ["Another cut of this face gives 0.26 J/m², as the mean of its two sides."]}, "run_times": {"this_property": ["The learned potential PET-OMat, first guess at the structure, which DFT may not use (20 atoms): 9 s on 4 vCPUs (AMD EPYC).", "The learned potential PET-OMat, screening and relaxations of candidate slabs, 4 runs (at most 112 atoms): from 63 s (1 face) to 5.7 min (12 faces) on 16 vCPUs, summing to 10 min.", "r²SCAN+rVV10 relaxation in a fixed cell, 5 runs (cell with vacuum): from 59 s (20 atoms, 40 k-points, 6 steps) to 3.5 min (40 atoms, 30 k-points, 11 steps) on 16 vCPUs (AMD EPYC), summing to 11 min.", "r²SCAN+rVV10 single point, 9 runs: from 30 s (20 atoms, 75 k-points, cell with vacuum) to 87 s (40 atoms, 60 k-points, cell with vacuum) on 16 vCPUs, summing to 9.3 min.", "Together these used 8.0 vCPU-hours.", "These runs were for 5 cuts of its faces together."]}}